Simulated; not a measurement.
{"material": "amorphous ErLaO₃ on Si", "family": "amorphous insulators on silicon, germanium and other cubic channels", "design": {"channel": "Si", "host": "La", "guest": "Er", "share": 0.5, "nitrogen": 0}, "what": "one periodic stack of amorphous ErLaO₃ and Si(001), with two interfaces", "formula": "Er21La21O79Si88", "method": "A stack is periodic, with two abrupt interfaces on Si(001), and has no native oxide, interlayer, hydrogen or fixed charge. The insulator has just enough extra anions to take the electrons of the faces' cut bonds. The insulator was melted and quenched between the faces by the learned potential PET-MAD, with every mass set to 25 u, under restraints that keep the channel whole, its back bonds free of anions, the anions apart and the film unpolarised. Then r²SCAN relaxed it for up to about eight steps at one k-point, with the channel's inner planes held, and lined up the two sides by the potentials at their atoms. The insulator's edges are medians over 6 cells of the glass alone, which PET-MAD quenched and r²SCAN relaxed. They are from PBE0 with 1/ε∞ of exact exchange, in one snapshot of PET-MAD's zero-point and 300 K vibrations. The channel's edges are HSE06's at r²SCAN's lattice, with the valence edge raised as spin–orbit coupling raises r²SCAN's. The code is our DFT code, but for the channel's lattice and spin–orbit shift and the glass's ε∞, which are VASP's.", "check_against_measurements": {"summary": "This method failed its check, against internal photoemission from one group on 12 channels and photoemission from seven groups on silicon. Between channels, a change in the insulator's conduction edge over the channel's valence edge was 0.68 eV off (root mean square), where 0.5 was allowed and predicting no change gives 0.70. A change of insulator was 0.69 eV off for electrons, against 0.64, and 0.87 for holes, against 0.92. Without silica, both were about twice as far off as predicting no change. Against internal photoemission, the conduction edges of insulators other than silica lay 0.5 eV too low on silicon, on average, and 0.5 eV too high on germanium. Barriers for holes were 0.7 eV too high on average, and Al₂O₃'s and HfO₂'s on silicon 0.9 to 2.3 eV too high. Nine of the alloy channels weren't compared, SiGe among them. The channel's gap, which the barrier for electrons subtracts, is unchecked, as are the density, the permittivity and the bonds.", "properties": {}}, "known_limit": "Where our DFT code holds a lanthanide's 4f shell in the core, it uses pslibrary's PAW files with an added f projector. That projector was set by agreement with VASP, so a repeat in VASP isn't wholly independent.", "caveats": ["The potential feels no long-range field, and it sets where the ions near the interface end up, and so the interface's dipole. Melting eight pairs again in r²SCAN moved their mean barriers by up to 0.7 eV, and the standard errors leave that out.", "A stack has a gap if r²SCAN gives it over 0.3 eV at its one k-point. The others are averaged in, and the mean is unsound if they are the majority.", "The learned potential treated Er as Y. DFT has Er with its 4f shell in the core, so the edges leave out any 4f levels.", "By our own rule, a cell is partly crystallised if its cations' strongest Bragg peak is over half a perfect crystal's. Glassy ones have 0.15 to 0.4 of it, and some lie between.", "The hybrid's gaps of these glasses can miss those of real films by about 2 eV either way. Silica's is 9.9 eV against a measured 8.9 (Afanas'ev and Stesmans, 2000)."], "against_photoemission": "This very pair wasn't compared. In the check's AlLaO₃ on Si, the insulator's conduction edge over the channel's valence edge is within 0.1 eV of one group's measured value, and the barrier for holes is 0.36 eV above what follows from that group's gap of the insulator. In the check's LaLuO₃ on Si, the insulator's conduction edge over the channel's valence edge is 0.12 eV below one group's measured value, and the barrier for holes is 0.21 eV above what follows from that group's gap of the insulator. In the check's LaScO₃ on Si, the insulator's conduction edge over the channel's valence edge is 0.18 eV below one group's measured value, and the barrier for holes is within 0.1 eV of what follows from that group's gap of the insulator. This design may miss by another amount.", "this_stack": {"electron_barrier_ev": 1.725, "hole_barrier_ev": 2.43, "r2scan_gap_at_one_k_point_ev": 1.206}, "mean_of_all_stacks": {"electron_barrier_ev": 1.56, "hole_barrier_ev": 2.596, "percent_with_a_gap": 100.0}, "partly_crystallised": false, "strongest_bragg_peak_of_the_cations": 0.387, "mean_atom_of_the_channel_faces": {"bonds_to_insulator_anions": 2.0, "bonds_to_insulator_cations": 0.0, "bonds_along_the_face": 0.0, "share_with_under_four_bonds": 0.0}, "largest_force_left_ev_angstrom": 0.29, "quench_ps": 13.8, "structure_from_learned_potential": {"lattice_angstrom": [[10.88, 0.0, 0.0], [0.0, 10.88, 0.0], [0.0, 0.0, 33.058]], "sites_fractional": [["Si", 0.0256, 0.027, 0.4127], ["Si", 0.2282, 0.2481, 0.4051], ["Si", 0.0324, 0.5295, 0.4173], ["Si", 0.2395, 0.7377, 0.4161], ["Si", 0.527, 0.0413, 0.4128], ["Si", 0.7566, 0.2377, 0.4117], ["Si", 0.5385, 0.5091, 0.4165], ["Si", 0.7261, 0.7424, 0.413], ["Si", 0.1181, 0.3891, 0.3681], ["Si", 0.3806, 0.1362, 0.3708], ["Si", 0.1322, 0.8772, 0.3738], ["Si", 0.3806, 0.6191, 0.376], ["Si", 0.6427, 0.38, 0.3716], ["Si", 0.8814, 0.1217, 0.3688], ["Si", 0.6181, 0.8807, 0.371], ["Si", 0.8806, 0.6327, 0.3762], ["Si", 0.9996, 0.2536, 0.3283], ["Si", 0.2547, 0.0025, 0.3307], ["Si", 0.0023, 0.7551, 0.3316], ["Si", 0.2557, 0.5047, 0.3298], ["Si", 0.5079, 0.2587, 0.3299], ["Si", 0.7501, 0.999, 0.3292], ["Si", 0.4959, 0.7489, 0.3308], ["Si", 0.7604, 0.5079, 0.3305], ["Si", 0.125, 0.125, 0.288], ["Si", 0.375, 0.375, 0.288], ["Si", 0.125, 0.625, 0.288], ["Si", 0.375, 0.875, 0.288], ["Si", 0.625, 0.125, 0.288], ["Si", 0.875, 0.375, 0.288], ["Si", 0.625, 0.625, 0.288], ["Si", 0.875, 0.875, 0.288], ["Si", 0.0, 0.0, 0.2468], ["Si", 0.25, 0.25, 0.2468], ["Si", 0.0, 0.5, 0.2468], ["Si", 0.25, 0.75, 0.2468], ["Si", 0.5, 0.0, 0.2468], ["Si", 0.75, 0.25, 0.2468], ["Si", 0.5, 0.5, 0.2468], ["Si", 0.75, 0.75, 0.2468], ["Si", 0.125, 0.375, 0.2057], ["Si", 0.375, 0.125, 0.2057], ["Si", 0.125, 0.875, 0.2057], ["Si", 0.375, 0.625, 0.2057], ["Si", 0.625, 0.375, 0.2057], ["Si", 0.875, 0.125, 0.2057], ["Si", 0.625, 0.875, 0.2057], ["Si", 0.875, 0.625, 0.2057], ["Si", 0.0, 0.25, 0.1646], ["Si", 0.25, 0.0, 0.1646], ["Si", 0.0, 0.75, 0.1646], ["Si", 0.25, 0.5, 0.1646], ["Si", 0.5, 0.25, 0.1646], ["Si", 0.75, 0.0, 0.1646], ["Si", 0.5, 0.75, 0.1646], ["Si", 0.75, 0.5, 0.1646], ["Si", 0.125, 0.125, 0.1234], ["Si", 0.375, 0.375, 0.1234], ["Si", 0.125, 0.625, 0.1234], ["Si", 0.375, 0.875, 0.1234], ["Si", 0.625, 0.125, 0.1234], ["Si", 0.875, 0.375, 0.1234], ["Si", 0.625, 0.625, 0.1234], ["Si", 0.875, 0.875, 0.1234], ["Si", 0.0011, 0.9994, 0.0817], ["Si", 0.2534, 0.2485, 0.0812], ["Si", 0.9984, 0.5008, 0.0828], ["Si", 0.2576, 0.7432, 0.0818], ["Si", 0.4991, 0.003, 0.0834], ["Si", 0.7538, 0.2474, 0.0819], ["Si", 0.5055, 0.4939, 0.08], ["Si", 0.7541, 0.7473, 0.0822], ["Si", 0.1196, 0.3712, 0.0427], ["Si", 0.3886, 0.1328, 0.039], ["Si", 0.1365, 0.8785, 0.043], ["Si", 0.3817, 0.6154, 0.0375], ["Si", 0.6391, 0.3729, 0.038], ["Si", 0.8743, 0.1202, 0.0395], ["Si", 0.6286, 0.8782, 0.0449], ["Si", 0.8783, 0.6252, 0.0391], ["Si", 0.9863, 0.2584, 0.9995], ["Si", 0.2879, 0.9784, 0.0032], ["Si", 0.0255, 0.7417, 0.0031], ["Si", 0.2186, 0.5124, 0.001], ["Si", 0.5351, 0.2346, 0.9951], ["Si", 0.7278, 0.0122, 0.9999], ["Si", 0.5044, 0.764, 0.0024], ["Si", 0.7865, 0.4744, 0.9951], ["Er", 0.4241, 0.4773, 0.9218], ["La", 0.6934, 0.2345, 0.7901], ["O", 0.5193, 0.4028, 0.7897], ["O", 0.5819, 0.567, 0.71], ["Er", 0.6903, 0.879, 0.7464], ["La", 0.5038, 0.795, 0.4767], ["O", 0.1435, 0.0716, 0.7205], ["O", 0.4488, 0.8724, 0.5398], ["O", 0.7734, 0.9379, 0.9601], ["La", 0.9107, 0.407, 0.6342], ["O", 0.775, 0.4772, 0.8229], ["La", 0.3019, 0.4156, 0.8126], ["O", 0.2273, 0.1707, 0.5244], ["O", 0.9521, 0.3466, 0.8779], ["O", 0.3715, 0.6186, 0.8091], ["O", 0.2064, 0.509, 0.6078], ["O", 0.3418, 0.2498, 0.6125], ["O", 0.5624, 0.7467, 0.9576], ["La", 0.027, 0.5843, 0.5311], ["O", 0.1276, 0.1396, 0.4189], ["Er", 0.2136, 0.3262, 0.5698], ["O", 0.5992, 0.0727, 0.7533], ["O", 0.958, 0.7021, 0.5927], ["O", 0.5793, 0.5075, 0.8826], ["O", 0.4737, 0.9906, 0.8899], ["O", 0.357, 0.2262, 0.7068], ["O", 0.7297, 0.8283, 0.8796], ["O", 0.5225, 0.4382, 0.4595], ["O", 0.6848, 0.316, 0.7263], ["Er", 0.3567, 0.1475, 0.8726], ["O", 0.8337, 0.7376, 0.7239], ["O", 0.0475, 0.198, 0.9595], ["O", 0.0532, 0.8076, 0.6754], ["O", 0.0338, 0.3751, 0.5426], ["Er", 0.6464, 0.4645, 0.5196], ["O", 0.3154, 0.4972, 0.719], ["O", 0.1595, 0.1437, 0.8855], ["O", 0.8156, 0.9629, 0.694], ["O", 0.0281, 0.6938, 0.8067], ["La", 0.6916, 0.0274, 0.8977], ["O", 0.6692, 0.7822, 0.6248], ["O", 0.3326, 0.6589, 0.9183], ["Er", 0.5508, 0.2801, 0.6031], ["O", 0.9034, 0.1949, 0.7721], ["O", 0.1311, 0.6391, 0.4295], ["La", 0.2648, 0.9316, 0.5411], ["O", 0.075, 0.9485, 0.812], ["O", 0.83, 0.9259, 0.7896], ["O", 0.6404, 0.1406, 0.4223], ["O", 0.4897, 0.3068, 0.9557], ["La", 0.7447, 0.7448, 0.5596], ["Er", 0.5811, 0.5738, 0.8201], ["Er", 0.378, 0.848, 0.9238], ["O", 0.3449, 0.1738, 0.81], ["O", 0.2168, 0.7205, 0.5516], ["Er", 0.985, 0.5108, 0.8337], ["O", 0.2507, 0.3119, 0.4488], ["O", 0.6959, 0.2193, 0.865], ["O", 0.3896, 0.8652, 0.9933], ["O", 0.1783, 0.847, 0.8954], ["La", 0.1681, 0.7289, 0.6237], ["O", 0.0039, 0.4694, 0.461], ["O", 0.5998, 0.7247, 0.777], ["Er", 0.0696, 0.0028, 0.9259], ["O", 0.889, 0.3666, 0.9843], ["O", 0.5474, 0.086, 0.6355], ["La", 0.0623, 0.2775, 0.7322], ["La", 0.4162, 0.2565, 0.4921], ["O", 0.795, 0.5719, 0.6574], ["O", 0.9866, 0.7959, 0.9587], ["O", 0.2792, 0.9294, 0.612], ["O", 0.1498, 0.5164, 0.8717], ["O", 0.92, 0.0081, 0.8814], ["La", 0.7702, 0.0238, 0.4812], ["Er", 0.5917, 0.5797, 0.6431], ["O", 0.1246, 0.6304, 0.9884], ["La", 0.2498, 0.1069, 0.6569], ["Er", 0.1296, 0.3349, 0.909], ["Er", 0.3926, 0.6022, 0.563], ["O", 0.2986, 0.7974, 0.4564], ["O", 0.4943, 0.8755, 0.6996], ["Er", 0.4947, 0.3827, 0.722], ["O", 0.6308, 0.1192, 0.9809], ["O", 0.9757, 0.0152, 0.459], ["Er", 0.1235, 0.6603, 0.9165], ["O", 0.5826, 0.2725, 0.5344], ["O", 0.9277, 0.6587, 0.8883], ["La", 0.005, 0.1397, 0.8306], ["O", 0.3307, 0.3432, 0.8824], ["O", 0.294, 0.8569, 0.7649], ["O", 0.9377, 0.4127, 0.7013], ["O", 0.6258, 0.6325, 0.4274], ["La", 0.0083, 0.9097, 0.7399], ["O", 0.0985, 0.372, 0.7963], ["O", 0.5533, 0.646, 0.5214], ["La", 0.3767, 0.0535, 0.7528], ["Er", 0.7529, 0.3998, 0.8866], ["La", 0.0466, 0.2654, 0.4818], ["Er", 0.857, 0.7755, 0.6595], ["La", 0.4177, 0.6969, 0.7366], ["O", 0.2551, 0.0054, 0.9563], ["Er", 0.7826, 0.7315, 0.9322], ["O", 0.7745, 0.9319, 0.5365], ["O", 0.7505, 0.5273, 0.9508], ["O", 0.8244, 0.2515, 0.4556], ["La", 0.6983, 0.1354, 0.6823], ["La", 0.7855, 0.5369, 0.7301], ["O", 0.7489, 0.2821, 0.6315], ["Er", 0.2877, 0.4087, 0.6594], ["O", 0.1199, 0.2803, 0.6546], ["O", 0.347, 0.4216, 0.5346], ["O", 0.5846, 0.4909, 0.5826], ["O", 0.415, 0.6846, 0.6252], ["Er", 0.4932, 0.8866, 0.6334], ["O", 0.8202, 0.5653, 0.5281], ["O", 0.2333, 0.4485, 0.9569], ["O", 0.74, 0.82, 0.4549], ["Er", 0.9051, 0.8328, 0.8408], ["O", 0.4904, 0.4029, 0.6542], ["O", 0.4923, 0.0119, 0.4599], ["La", 0.2166, 0.7792, 0.8221]]}, "structure_after_r2scan": {"lattice_angstrom": [[10.88, 0.0, 0.0], [0.0, 10.88, 0.0], [0.0, 0.0, 33.058]], "sites_fractional": [["Si", 0.0147, 0.022, 0.411], ["Si", 0.2195, 0.2416, 0.4046], ["Si", 0.0257, 0.5228, 0.4163], ["Si", 0.2305, 0.7339, 0.4162], ["Si", 0.5215, 0.0337, 0.4116], ["Si", 0.7502, 0.2314, 0.4102], ["Si", 0.5281, 0.5037, 0.4163], ["Si", 0.7155, 0.7375, 0.414], ["Si", 0.1151, 0.3857, 0.3674], ["Si", 0.3757, 0.1329, 0.3707], ["Si", 0.1266, 0.8734, 0.3735], ["Si", 0.3747, 0.6172, 0.3764], ["Si", 0.6373, 0.3778, 0.3718], ["Si", 0.8768, 0.1207, 0.367], ["Si", 0.6149, 0.8756, 0.3703], ["Si", 0.8741, 0.6299, 0.377], ["Si", 0.998, 0.2514, 0.3274], ["Si", 0.251, 0.9994, 0.3305], ["Si", 0.9982, 0.7512, 0.3315], ["Si", 0.2531, 0.5029, 0.3295], ["Si", 0.5047, 0.2557, 0.3298], ["Si", 0.7466, 0.9956, 0.3286], ["Si", 0.4928, 0.745, 0.3305], ["Si", 0.7567, 0.5054, 0.3306], ["Si", 0.125, 0.125, 0.288], ["Si", 0.375, 0.375, 0.288], ["Si", 0.125, 0.625, 0.288], ["Si", 0.375, 0.875, 0.288], ["Si", 0.625, 0.125, 0.288], ["Si", 0.875, 0.375, 0.288], ["Si", 0.625, 0.625, 0.288], ["Si", 0.875, 0.875, 0.288], ["Si", 0.0, 0.0, 0.2468], ["Si", 0.25, 0.25, 0.2468], ["Si", 0.0, 0.5, 0.2468], ["Si", 0.25, 0.75, 0.2468], ["Si", 0.5, 0.0, 0.2468], ["Si", 0.75, 0.25, 0.2468], ["Si", 0.5, 0.5, 0.2468], ["Si", 0.75, 0.75, 0.2468], ["Si", 0.125, 0.375, 0.2057], ["Si", 0.375, 0.125, 0.2057], ["Si", 0.125, 0.875, 0.2057], ["Si", 0.375, 0.625, 0.2057], ["Si", 0.625, 0.375, 0.2057], ["Si", 0.875, 0.125, 0.2057], ["Si", 0.625, 0.875, 0.2057], ["Si", 0.875, 0.625, 0.2057], ["Si", 0.0, 0.25, 0.1646], ["Si", 0.25, 0.0, 0.1646], ["Si", 0.0, 0.75, 0.1646], ["Si", 0.25, 0.5, 0.1646], ["Si", 0.5, 0.25, 0.1646], ["Si", 0.75, 0.0, 0.1646], ["Si", 0.5, 0.75, 0.1646], ["Si", 0.75, 0.5, 0.1646], ["Si", 0.125, 0.125, 0.1234], ["Si", 0.375, 0.375, 0.1234], ["Si", 0.125, 0.625, 0.1234], ["Si", 0.375, 0.875, 0.1234], ["Si", 0.625, 0.125, 0.1234], ["Si", 0.875, 0.375, 0.1234], ["Si", 0.625, 0.625, 0.1234], ["Si", 0.875, 0.875, 0.1234], ["Si", 0.9982, 0.0009, 0.0817], ["Si", 0.2519, 0.2487, 0.0809], ["Si", 0.9986, 0.5002, 0.0828], ["Si", 0.2564, 0.7431, 0.0809], ["Si", 0.4972, 0.0032, 0.0824], ["Si", 0.7511, 0.2487, 0.0821], ["Si", 0.5024, 0.4959, 0.0794], ["Si", 0.7504, 0.7501, 0.0819], ["Si", 0.1158, 0.3682, 0.042], ["Si", 0.3812, 0.13, 0.0375], ["Si", 0.1295, 0.8767, 0.0428], ["Si", 0.3775, 0.6136, 0.0347], ["Si", 0.6342, 0.3726, 0.0381], ["Si", 0.8677, 0.1196, 0.0395], ["Si", 0.6243, 0.878, 0.0428], ["Si", 0.8755, 0.6258, 0.0402], ["Si", 0.9761, 0.2591, 0.9996], ["Si", 0.2743, 0.9767, 0.0013], ["Si", 0.0205, 0.7389, 0.0026], ["Si", 0.2092, 0.5079, 0.9985], ["Si", 0.5285, 0.2345, 0.9951], ["Si", 0.7232, 0.0133, 0.9977], ["Si", 0.4961, 0.7688, 0.9996], ["Si", 0.7809, 0.4787, 0.9968], ["Er", 0.401, 0.4585, 0.9186], ["La", 0.7076, 0.1449, 0.7806], ["O", 0.4735, 0.3885, 0.7876], ["O", 0.5617, 0.5333, 0.7095], ["Er", 0.6551, 0.8412, 0.7419], ["La", 0.4884, 0.7862, 0.4787], ["O", 0.1371, 0.05, 0.7126], ["O", 0.4317, 0.8727, 0.54], ["O", 0.7735, 0.9432, 0.9574], ["La", 0.8844, 0.3741, 0.6319], ["O", 0.7522, 0.4649, 0.8187], ["La", 0.2664, 0.404, 0.8125], ["O", 0.1963, 0.1581, 0.5251], ["O", 0.9251, 0.3387, 0.8775], ["O", 0.3411, 0.6016, 0.8079], ["O", 0.194, 0.495, 0.6052], ["O", 0.3331, 0.2421, 0.6069], ["O", 0.5498, 0.7629, 0.9538], ["La", 0.0014, 0.5661, 0.5298], ["O", 0.1182, 0.1331, 0.4178], ["Er", 0.1817, 0.3095, 0.5719], ["O", 0.5602, 0.0312, 0.7481], ["O", 0.9318, 0.6856, 0.5904], ["O", 0.5532, 0.4698, 0.8782], ["O", 0.4474, 0.9802, 0.8872], ["O", 0.3341, 0.2105, 0.7059], ["O", 0.7163, 0.8124, 0.8779], ["O", 0.5089, 0.432, 0.459], ["O", 0.6587, 0.2709, 0.7264], ["Er", 0.3219, 0.1286, 0.8706], ["O", 0.7984, 0.7072, 0.7227], ["O", 0.0306, 0.195, 0.9591], ["O", 0.0159, 0.7883, 0.6726], ["O", 0.0054, 0.3606, 0.5442], ["Er", 0.6193, 0.4586, 0.5192], ["O", 0.2903, 0.4698, 0.7158], ["O", 0.1325, 0.1312, 0.8874], ["O", 0.7793, 0.9338, 0.6907], ["O", 0.9959, 0.676, 0.8054], ["La", 0.6675, 0.0044, 0.8938], ["O", 0.6445, 0.7543, 0.623], ["O", 0.3212, 0.6471, 0.9163], ["Er", 0.5326, 0.2705, 0.5992], ["O", 0.9245, 0.1357, 0.7598], ["O", 0.1249, 0.6316, 0.4284], ["La", 0.2413, 0.9118, 0.539], ["O", 0.043, 0.9253, 0.8051], ["O", 0.7788, 0.9216, 0.7875], ["O", 0.6376, 0.1301, 0.4191], ["O", 0.4782, 0.3084, 0.9566], ["La", 0.7301, 0.7374, 0.5587], ["Er", 0.5489, 0.5457, 0.8173], ["Er", 0.359, 0.8386, 0.9226], ["O", 0.2633, 0.1381, 0.8099], ["O", 0.1949, 0.701, 0.5496], ["Er", 0.9583, 0.5017, 0.8346], ["O", 0.2377, 0.3034, 0.4487], ["O", 0.6827, 0.181, 0.8524], ["O", 0.3763, 0.8646, 0.9916], ["O", 0.1645, 0.8369, 0.8941], ["La", 0.1369, 0.7128, 0.6223], ["O", 0.9953, 0.4594, 0.4596], ["O", 0.5701, 0.6967, 0.7759], ["Er", 0.0462, 0.9853, 0.9247], ["O", 0.8847, 0.3731, 0.9845], ["O", 0.4931, 0.0528, 0.636], ["La", 0.0682, 0.2624, 0.7263], ["La", 0.391, 0.2455, 0.4947], ["O", 0.7723, 0.5429, 0.6554], ["O", 0.9797, 0.7913, 0.9578], ["O", 0.2563, 0.9005, 0.6114], ["O", 0.129, 0.5044, 0.8699], ["O", 0.9112, 0.988, 0.8761], ["La", 0.7536, 0.0199, 0.4819], ["Er", 0.5705, 0.555, 0.6428], ["O", 0.1189, 0.6291, 0.9868], ["La", 0.2582, 0.0907, 0.6501], ["Er", 0.1015, 0.3224, 0.9088], ["Er", 0.3593, 0.5771, 0.5635], ["O", 0.2839, 0.7943, 0.4575], ["O", 0.4816, 0.8283, 0.6952], ["Er", 0.4748, 0.353, 0.7225], ["O", 0.6238, 0.12, 0.9798], ["O", 0.9608, 0.0094, 0.4568], ["Er", 0.1142, 0.6493, 0.915], ["O", 0.565, 0.2647, 0.5324], ["O", 0.9218, 0.6583, 0.8872], ["La", 0.0135, 0.1225, 0.8263], ["O", 0.3033, 0.3218, 0.8815], ["O", 0.2705, 0.8326, 0.762], ["O", 0.9165, 0.3763, 0.6988], ["O", 0.6146, 0.6275, 0.4277], ["La", 0.9768, 0.9179, 0.7334], ["O", 0.0625, 0.3594, 0.7943], ["O", 0.5206, 0.6317, 0.5237], ["La", 0.3354, 0.0307, 0.7521], ["Er", 0.7233, 0.3613, 0.8733], ["La", 0.0328, 0.2516, 0.4816], ["Er", 0.826, 0.7467, 0.6602], ["La", 0.3913, 0.6654, 0.735], ["O", 0.2334, 0.9958, 0.9546], ["Er", 0.7853, 0.7278, 0.931], ["O", 0.7657, 0.9276, 0.5376], ["O", 0.7412, 0.5438, 0.955], ["O", 0.8147, 0.2436, 0.4546], ["La", 0.6544, 0.1013, 0.6768], ["La", 0.7643, 0.5024, 0.7301], ["O", 0.7204, 0.247, 0.6271], ["Er", 0.2784, 0.3945, 0.6555], ["O", 0.1118, 0.2687, 0.6444], ["O", 0.312, 0.4048, 0.5342], ["O", 0.5578, 0.4686, 0.5825], ["O", 0.3926, 0.6541, 0.6257], ["Er", 0.4655, 0.8482, 0.631], ["O", 0.7918, 0.5555, 0.526], ["O", 0.2105, 0.444, 0.9535], ["O", 0.7249, 0.8137, 0.4565], ["Er", 0.8791, 0.8231, 0.8352], ["O", 0.4771, 0.3769, 0.6541], ["O", 0.4903, 0.0036, 0.4587], ["La", 0.1855, 0.7602, 0.8191]]}, "definitions": "The barrier for holes is the channel's valence edge less the insulator's, and that for electrons is the insulator's conduction edge less the channel's. By our own rule, the glass's valence edge passes over one filled level for every 20 anions, which in oxides usually puts it 0.2 to 0.7 eV under the highest, and with nitrogen can put it further. Its conduction edge passes over up to as many empty levels that are spread over fewer than ten atoms.", "run_times": ["r²SCAN and HSE06 on the channel's crystal in our DFT code (8 atoms): 26 s on 16 vCPUs (Intel Xeon).", "melt, quench and vibrations of the glass with PET-MAD, 6 runs (95 atoms): 1,149 to 1,726 s each on 4 vCPUs (AMD EPYC).", "r²SCAN relaxation of the glass in our DFT code, 6 runs (95 atoms): 202 to 546 s each on 16 vCPUs (AMD EPYC, Intel Xeon).", "levels of the glass in our DFT code, once with HSE06 and twice with dielectric-dependent PBE0, 6 runs (95 atoms): 272 to 396 s each on 16 vCPUs (AMD EPYC).", "melt and quench of the insulator on the channel with PET-MAD, 10 runs (209 atoms): 539 to 1,199 s each on 16 vCPUs (AMD EPYC, Intel Xeon).", "r²SCAN relaxation of the stack in our DFT code, 10 runs (209 atoms): 156 to 407 s each on 16 vCPUs (AMD EPYC, Intel Xeon)."]}